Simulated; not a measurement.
{"formula": "Ti6Al2O", "space_group": "P-3m1", "property": "relaxed structure and formation energy", "method": {"name": "r²SCAN", "program": "dft", "known_error": "On alloys and other crystals with few anions or none in our tests, it missed measured formation enthalpies by 0.05 eV per atom and volumes by 1.5% on average. Its competing phases and elements may have used one too. Put on one zero, their energies agreed within 0.13 meV per atom in nine of ten, but about one magnetic run in fifty ended in another state."}, "notes": ["A learned potential took the relaxation's first steps, and DFT finished it. No distortion of lower symmetry was looked for, except any that an order of spins or orbitals brings, so the crystal may be unstable against one.", "The hull is built from a list of measured and predicted phases of these elements, in the same method. Most of those were relaxed by a learned potential and then loosely by DFT, which in a few left the potential's cell as it was.", "In our tests the cohesive energies of 22 transition metals missed by 0.4 eV per atom on average, and a compound carries its elements' errors in proportion.", "The states at the Fermi level are averaged over about 0.1 eV.", "The formation energy is relative to ω-Ti (lower in r²SCAN than its usual form), fcc Al and O₂ molecules."], "caution": "Some of these results are doubtful; see the notes after them.", "structure": {"cell": {"a": 5.777, "c": 4.671}, "sites": [["Ti", "6i", 0.1696, 0.8304, 0.2627], ["Al", "2d", "1/3", "2/3", 0.7553], ["O", "1a", 0, 0, 0]], "relaxed_in": "r²SCAN", "before_relaxation": {"source": "a guess, made by putting other elements into another crystal's structure, and relaxing or resizing it with learned potentials", "space_group": "P-3m1", "cell": {"a": 5.799, "c": 4.672}, "sites": [["Ti", "6i", 0.1691, 0.8309, 0.2612], ["Al", "2d", "1/3", "2/3", 0.7511], ["O", "1a", 0, 0, 0]]}}, "values": {"formation_energy_eV_per_atom": -0.922, "energy_above_hull_meV_per_atom": 0, "cohesive_energy_eV_per_atom": 5.16, "band_gap_eV": 0.0, "states_at_fermi_level_per_eV_per_atom": 0.68, "unenhanced_sommerfeld_coefficient_mJ_per_K2_per_mol_of_atoms": 1.59, "density_g_per_cm3": 4.39, "volume_Å3_per_atom": 15.0, "magnetic_order": "none", "dimensions_of_bonding": 3, "is_polar": false, "nearest_neighbours_Å": {"Ti–O": 2.09, "Ti–Al": 2.82}, "neighbours": {"Ti": "1 O at 2.09 Å, 8 Ti at 2.79 to 2.98 Å and 4 Al (1 at 2.82, 1 at 2.88 and 2 at 2.89 Å)", "Al": "12 Ti (3 at 2.82, 3 at 2.88 and 6 at 2.89 Å) [anticuboctahedron]", "O": "6 Ti at 2.09 Å [OTi₆ octahedron]"}, "lowest_mixture_of_other_formulas": [{"formula": "Ti3AlO", "space_group": "Cmcm", "share_of_atoms": 0.556, "formation_energy_eV_per_atom": -1.385, "structure_is_from": "OQMD"}, {"formula": "Ti3Al", "space_group": "P6_3/mmc", "share_of_atoms": 0.444, "formation_energy_eV_per_atom": -0.296, "structure_is_from": "the Materials Project"}], "energy_above_that_mixture_meV_per_atom": -22}, "notes_on_the_results": {"notes": ["Learned potentials relaxed some other structures of this formula and put them higher, and DFT didn't calculate them, so one may still be lower. The nearest is in space group Fm-3m, and is estimated to lie about 35 meV per atom higher.", "The relaxed crystal is itself among the listed phases, one built by analogy with a form of Ti₆In₂O.", "No lower state came from starting with parallel or opposed spins."]}, "run_times": {"relaxation_and_ground_state": ["The learned potential PET-MAD, first guess at the structure, which DFT may not use (9 atoms): 8 s on 4 vCPUs (AMD EPYC).", "r²SCAN single point, 8 runs (9 atoms): from 7 s to 20 s (both of those: 252 k-points, spin-polarised, light settings) on 4 vCPUs (AMD EPYC), summing to 86 s.", "r²SCAN single point, 4 runs (spin-polarised, light settings): from 6 s to 18 s (both of those: 9 atoms, 252 k-points) on 16 vCPUs (AMD EPYC), summing to 40 s.", "r²SCAN relaxation (9 atoms, 384 k-points, 5 steps): 7 s on 16 vCPUs (AMD EPYC).", "r²SCAN single point with band energies (9 atoms, 432 k-points, bands at 202 k-points): 8 s on 16 vCPUs (AMD EPYC).", "Together these used 21 vCPU-minutes."]}}